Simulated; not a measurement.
{"formula": "CaGdAgS3", "space_group": "C2/m", "property": "magnetic ordering temperature, exchange couplings and magnons", "method": {"name": "r²SCAN fit to collinear orders' energies, with a classical Monte Carlo", "program": "The DFT code and UppASD 6.0.2", "known_error": "Our tests had too few crystals with such spins to give its error."}, "notes": ["The couplings are from the energies of collinear orders, with the relaxed crystal held. 13 runs were made, in cells of up to 24 atoms. The k-meshes have 36 to 80 points.", "The Curie–Weiss temperature is much rougher than an ordering temperature, and can have the wrong sign where couplings compete.", "A coupling's neighbours are the number of such pairs that an atom of its first site has, on average.", "With the same couplings, quantum spins S would have mean-field and Curie–Weiss temperatures (S + 1)/S times as large as these classical ones.", "The model leaves out the spins' dipolar energy, which matters where they order at a few kelvin.", "The remaining notes are on the crystal's structure and ground state.", "r²SCAN can choose the wrong magnetic order, or give one to a crystal that really has none."], "caution": "Some of these results are doubtful; see the notes after them.", "values": {"neel_temperature_K": 3.1, "mean_field_temperature_K": 8.9, "curie_weiss_temperature_K": -8.9, "model_keeps_the_order": true, "magnon_bandwidth_meV": 0.66, "fastest_magnon_speed_km_per_s": 0.4, "mean_spins_with_what_they_induce_μB": {"Gd": 7.0}, "chief_couplings": [{"pair": "Gd–Gd", "distance_Å": 4.11, "neighbours": 2, "spins": "opposed", "J_meV": -0.8}, {"pair": "Gd–Gd", "distance_Å": 5.54, "neighbours": 1, "spins": "opposed", "J_meV": -0.71}]}, "structure": {"cell": {"a": 17.312, "b": 3.902, "c": 8.203, "beta": 104.01}, "sites": [["Ag", "4i", 0.0247, 0, 0.7139], ["Ca", "4i", 0.3698, 0, 0.9291], ["Gd", "4i", 0.3351, 0, 0.4083], ["S", "2a", 0, 0, 0], ["S", "2d", 0, 0.5, 0.5], ["S", "4i", 0.1709, 0, 0.3516], ["S", "4i", 0.1815, 0, 0.8359]], "relaxed_in": "r²SCAN", "starting_structure": "a calculated one from the Open Quantum Materials Database"}, "ground_state": {"method": "r²SCAN", "program": "dft", "energy_above_hull_meV_per_atom": 46, "magnetic_order": "antiferromagnetic"}, "notes_on_the_results": {"notes": ["They are fitted to E = −Σ J e·e over pairs of unit vectors, so a positive J favours parallel spins. There are 5 couplings, out to 6.9 Å, which take in those of longer bonds. Of the couplings, 3 are too small to tell from none, and taken as none. The fit has no separate term for one bond within that reach, at 6.88 Å, so its coupling is either missing or taken in by others. The model lacks a coupling between spins two steps apart along a row of neighbours, at 7.8 Å, which no order in a merely doubled cell can show. The fit misses the energies by 0.06 meV per spin, where those energies span 2.4 meV per spin. So large a misfit could hide weak couplings that matter, so the results are rough.", "All of one atom's couplings add up to: Gd +2.30 meV. In such a sum each counts as positive where it favours this order. In the model, parallel spins lie 2.3 meV per spin above this order, with the structure held.", "In the model this order is stable against every small turn, so no spiral, canting or other order lies lower. But the coupling that the model lacks, two steps along a row, can turn such an order into a spiral, and usually lowers the ordering temperature. So a spiral isn't ruled out for the crystal.", "In one direction its order has next to no stiffness, since its layers or chains are hardly coupled or since couplings cancel, and a lone layer or chain of such spins never quite orders. So the Monte Carlo's figure is only an estimate: the temperature at which the order spreads across the finite sample that was simulated, or across one of its layers. Whether and where the real crystal orders would depend on its anisotropy and on quantum fluctuations, which are left out.", "The magnons are from linear spin-wave theory without anisotropy. The long waves' speed in the slowest direction couldn't be settled.", "The remaining notes are on the crystal's structure and ground state.", "At its size, the gap in r²SCAN is typically 20 to 40% too narrow, by our tests, and can be under half the real one."]}, "run_times": {"this_property": ["r²SCAN single point, 2 runs (12 atoms, 80 k-points, spin-polarised): 17 to 20 s each on 4 vCPUs (AMD EPYC).", "r²SCAN single point, 11 runs (24 atoms, spin-polarised): from 10 s (48 k-points) to 16 s (36 k-points) on 16 vCPUs (AMD EPYC), summing to 2.4 min.", "UppASD, classical Heisenberg Monte Carlo temperature scan with the model's ground state and spin waves (2 spins and 3 couplings per cell, supercells of some thousands of spins): 48 s on 16 vCPUs (AMD EPYC).", "Together these used 53 vCPU-minutes."]}}